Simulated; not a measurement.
{"title": "The resistivity that dilute Re adds to Ru", "method": "Plane-wave PAW DFT in our DFT code, at 570 eV with a Fermi–Dirac smearing of 0.1 eV. In a small cell of 72 sites, r²SCAN relaxed each defect from one or more shaken starts with no symmetry, and the lowest end was searched for lower electronic and magnetic states in each functional but LAK, which is run without spin, and only where r²SCAN finds no moment. A moment that gains under 0.01 eV is dropped. That form, and up to two within 0.2 eV of it, were then relaxed with their symmetry held in a large cell of 216 sites at the crystal's own lattice, which chose between them. The resistivity is that of a lone defect in the infinite metal, to all orders in the large cell's self-consistent potential (on 4×4×4 k-points), and is averaged over its equivalent sites and orientations. One at.% is one defect for each 100 of the crystal's atoms. PBEsol, RPBE and LAK take the same structure, scaled to their own volume of the crystal. It's the cold, dilute limit, with no phonons, clusters or Kondo effect, and with no spin–orbit coupling unless that is named.", "our tests": "In our r²SCAN tests on about ten symmetric defects in six good metals, a denser mesh or a smearing of 0.04 eV changed the resistivity by at most 2%, and a cell of half the size by at most 4% (or 5% for one very weak scatterer). On 28 impurities' places, about twice as many fresh starts of the same kinds found nothing lower by more than about 0.01 eV, but other kinds of start often did. The functionals' spread is no bound on the error. Where H, B, C, N, O, F, P, S, Cl or Ar stands for a host atom, it was also searched from farther off that site. That found a lower form or pair at about one site in five, as their records say. Other guests had that search only in a few roomy hosts. About 600 of the searched sites also had a wider search in VASP, which led to a still lower form or pair at about 4% of them, so some of the rest probably have one too.", "lab check": "This method passed its lab check on elemental metals. The main method differed from the measured residual resistivities of 67 solutes and vacancies, in 12 elemental metals, by 30% on average, where our limit for passing is 35%. The 6 vacancies were off by a factor of 1.6 on average (5 too high), and the 12 solutes in cobalt by a factor of 1.6 on average (11 too low). The worst was a magnetic solute, too low by a factor of 4.9 in r²SCAN, but within a quarter in three other functionals. The main method differed from 6 less certain values, among them Ru's only two, by a factor of 2.3 on average. We found no measurement for Rh, Ir or a compound.", "host": {"formula": "Ru", "structure": "hcp", "space group": "P6_3/mmc (194)", "a, b and c in r²SCAN, Å": [2.705, 2.705, 4.264]}, "defects": [{"defect": "Re on the Ru site", "the added resistivity in the dilute limit, in µΩ·cm per at.%, as a mean over directions": {"r²SCAN": 0.683, "PBEsol": 0.641, "RPBE": 0.681, "LAK": 0.809}, "the methods' range, as % of their mean": 24, "that resistivity along each axis, in r²SCAN": {"a": 0.732, "c": 0.585}, "that resistivity from the small cell, in r²SCAN": {"relaxed": 0.668, "with the host's atoms left on their sites": 0.643, "relaxed, with spin–orbit coupling": 0.738}, "the relaxed defect, in r²SCAN": {"nearest atoms' distances from it, Å (and those of their sites in the perfect crystal)": ["6 Ru at 2.64 (2.64)", "6 Ru at 2.71 (2.70)"], "largest move of a host atom, Å": 0.01, "swelling of the crystal at a fixed number of sites, Å³, from the stress": 1.2, "Bader charge, e": 0.35}, "search": {"starts": 1}}], "series": ["The resistivity of Re in place of an atom in conductors for wiring", "The resistivity of foreign atoms on the Ru site of Ru"], "structures, in r²SCAN": {"crystal": {"primitive vectors, Å": [[2.7045, 0.0, 0.0], [-1.3523, 2.3422, 0.0], [0.0, 0.0, 4.2635]], "atoms, Å": ["Ru 0 1.5615 1.0659", "Ru 1.3523 0.7807 3.1976"], "supercell, in primitive vectors": [[3, -3, 0], [-3, -6, 0], [0, 0, -4]]}, "Re on the Ru site": {"place in the crystal, Å": [0.0, 1.561, 1.066], "nearest atoms, from there": ["Re 0 0 0", "Ru 0 1.565 -2.13", "Ru 0 1.565 2.13", "Ru 1.355 -0.783 -2.13", "Ru 1.355 -0.783 2.13", "Ru -1.355 -0.783 -2.13", "Ru -1.355 -0.783 2.13", "Ru 2.708 0.006 0", "Ru 1.359 2.342 0", "Ru -1.359 2.342 0", "Ru 1.348 -2.348 0", "Ru -1.348 -2.348 0", "Ru -2.708 0.006 0", "Ru 2.705 1.562 -2.134", "Ru 2.705 1.562 2.134", "Ru 0 -3.124 -2.134", "Ru 0 -3.124 2.134", "Ru -2.705 1.562 -2.134", "Ru -2.705 1.562 2.134", "Ru 0 0 4.258", "Ru 0 0 -4.258"]}}, "run_times": ["r²SCAN relaxation of the perfect crystal in our DFT code (2 atoms): 9 s on 8 vCPUs (AMD EPYC).", "r²SCAN relaxations from several starts, without symmetry, in our DFT code (72 atoms): 665 s on 16 vCPUs (AMD EPYC).", "r²SCAN search for lower electronic states in our DFT code (72 atoms): 681 s on 16 vCPUs (AMD EPYC).", "PBEsol stresses of the perfect crystal, for its volume, in our DFT code (2 atoms): 14 s on 8 vCPUs (AMD EPYC).", "PBEsol search for lower electronic states in our DFT code (72 atoms): 163 s on 16 vCPUs (AMD EPYC).", "RPBE stresses of the perfect crystal, for its volume, in our DFT code (2 atoms): 15 s on 8 vCPUs (AMD EPYC).", "RPBE search for lower electronic states in our DFT code (72 atoms): 334 s on 16 vCPUs (Intel Xeon).", "r²SCAN relaxation in our DFT code (216 atoms): 812 s on 16 vCPUs (Intel Xeon).", "r²SCAN residual resistivity in our DFT code, 3 runs (72 to 216 atoms): 87 to 932 s each on 16 vCPUs (AMD EPYC).", "PBEsol residual resistivity in our DFT code (216 atoms): 600 s on 16 vCPUs (AMD EPYC).", "RPBE residual resistivity in our DFT code (216 atoms): 964 s on 16 vCPUs (AMD EPYC).", "LAK stresses of the perfect crystal, for its volume, in our DFT code (2 atoms): 19 s on 8 vCPUs (AMD EPYC).", "LAK residual resistivity in our DFT code, in which at least one calculation stopped for want of memory: 389 s on 16 vCPUs (AMD EPYC).", "LAK residual resistivity in our DFT code (216 atoms): 35 s on one H100.", "r²SCAN+SOC residual resistivity in our DFT code (72 atoms): 725 s on 16 vCPUs (AMD EPYC).", "r²SCAN single point on the perfect supercell in our DFT code, 2 runs (72 to 216 atoms): 18 to 61 s each on 16 vCPUs (AMD EPYC).", "PBEsol single point on the perfect supercell in our DFT code (216 atoms): 57 s on 16 vCPUs (AMD EPYC).", "RPBE single point on the perfect supercell in our DFT code (216 atoms): 56 s on 16 vCPUs (AMD EPYC).", "r²SCAN stresses of the perfect crystal, for its volume, in our DFT code (2 atoms): 17 s on 8 vCPUs (AMD EPYC)."]}